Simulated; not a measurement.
{"material": "amorphous Ta₀.₆Si₀.₄O₂.₃ on Si₃Ge", "family": "amorphous insulators on silicon, germanium and other cubic channels", "design": {"channel": "Si3Ge", "host": "Ta", "guest": "Si", "share": 0.4, "nitrogen": 0}, "what": "one periodic stack of amorphous Ta₀.₆Si₀.₄O₂.₃ and Si₃Ge(001), with two interfaces", "formula": "Ta22Ge24O101Si79", "method": "A stack is periodic, with two abrupt interfaces on Si₃Ge(001), and has no native oxide, interlayer, hydrogen or fixed charge. The insulator has just enough extra anions to take the electrons of the faces' cut bonds. The channel is an unstrained, ordered cell of eight atoms, and not a random alloy. The insulator was melted and quenched between the faces by the learned potential PET-MAD, with every mass set to 25 u, under restraints that keep the channel whole, its back bonds free of anions, the anions apart and the film unpolarised. Then r²SCAN relaxed it for up to about eight steps at one k-point, with the channel's inner planes held, and lined up the two sides by the potentials at their atoms. The insulator's edges are medians over 6 cells of the glass alone, which PET-MAD quenched and r²SCAN relaxed. They are from PBE0 with 1/ε∞ of exact exchange, in one snapshot of PET-MAD's zero-point and 300 K vibrations. The channel's edges are HSE06's at r²SCAN's lattice, with the valence edge raised as spin–orbit coupling raises r²SCAN's. The code is our DFT code, but for the channel's lattice and spin–orbit shift and the glass's ε∞, which are VASP's.", "check_against_measurements": {"summary": "This method failed its check, against internal photoemission from one group on 12 channels and photoemission from seven groups on silicon. Between channels, a change in the insulator's conduction edge over the channel's valence edge was 0.68 eV off (root mean square), where 0.5 was allowed and predicting no change gives 0.70. A change of insulator was 0.69 eV off for electrons, against 0.64, and 0.87 for holes, against 0.92. Without silica, both were about twice as far off as predicting no change. Against internal photoemission, the conduction edges of insulators other than silica lay 0.5 eV too low on silicon, on average, and 0.5 eV too high on germanium. Barriers for holes were 0.7 eV too high on average, and Al₂O₃'s and HfO₂'s on silicon 0.9 to 2.3 eV too high. Nine of the alloy channels weren't compared, SiGe among them. The channel's gap, which the barrier for electrons subtracts, is unchecked, as are the density, the permittivity and the bonds.", "properties": {}}, "caveats": ["The potential feels no long-range field, and it sets where the ions near the interface end up, and so the interface's dipole. Melting eight pairs again in r²SCAN moved their mean barriers by up to 0.7 eV, and the standard errors leave that out.", "A stack has a gap if r²SCAN gives it over 0.3 eV at its one k-point. The others are averaged in, and the mean is unsound if they are the majority.", "By our own rule, a cell is partly crystallised if its cations' strongest Bragg peak is over half a perfect crystal's. Glassy ones have 0.15 to 0.4 of it, and some lie between.", "The hybrid's gaps of these glasses can miss those of real films by about 2 eV either way. Silica's is 9.9 eV against a measured 8.9 (Afanas'ev and Stesmans, 2000)."], "against_photoemission": "This very pair wasn't compared. In the check's Ta₂O₅ on Si, the barrier for holes is 0.53 eV above one group's measured value. This design may miss by another amount.", "this_stack": {"electron_barrier_ev": 0.916, "hole_barrier_ev": 4.548, "r2scan_gap_at_one_k_point_ev": 0.67}, "mean_of_all_stacks": {"electron_barrier_ev": 1.189, "hole_barrier_ev": 4.275, "percent_with_a_gap": 100.0}, "partly_crystallised": false, "strongest_bragg_peak_of_the_cations": 0.235, "mean_atom_of_the_channel_faces": {"bonds_to_insulator_anions": 2.062, "bonds_to_insulator_cations": 0.0, "bonds_along_the_face": 0.0, "share_with_under_four_bonds": 0.0}, "largest_force_left_ev_angstrom": 0.133, "quench_ps": 13.8, "structure_from_learned_potential": {"lattice_angstrom": [[10.99, 0.0, 0.0], [0.0, 10.99, 0.0], [0.0, 0.0, 33.254]], "sites_fractional": [["Si", 0.0286, 0.0477, 0.4129], ["Si", 0.2354, 0.2485, 0.4143], ["Si", 0.0271, 0.5159, 0.4116], ["Si", 0.2337, 0.7168, 0.4081], ["Si", 0.5151, 0.027, 0.4211], ["Si", 0.7299, 0.2261, 0.4199], ["Si", 0.5306, 0.5292, 0.415], ["Si", 0.7365, 0.7333, 0.416], ["Ge", 0.1267, 0.3756, 0.3696], ["Si", 0.3818, 0.1347, 0.3761], ["Ge", 0.1232, 0.8786, 0.3751], ["Si", 0.385, 0.6223, 0.3703], ["Ge", 0.6289, 0.3733, 0.3766], ["Si", 0.8755, 0.1364, 0.3734], ["Ge", 0.6209, 0.8789, 0.3776], ["Si", 0.8787, 0.6282, 0.3742], ["Si", 0.9978, 0.2526, 0.3298], ["Ge", 0.2562, 0.0036, 0.3328], ["Si", 0.9993, 0.7536, 0.3316], ["Ge", 0.2562, 0.5007, 0.3291], ["Si", 0.5019, 0.254, 0.3322], ["Ge", 0.7518, 0.0005, 0.3328], ["Si", 0.5028, 0.7556, 0.3313], ["Ge", 0.7544, 0.4998, 0.3322], ["Si", 0.1236, 0.1264, 0.2892], ["Si", 0.3764, 0.3736, 0.2892], ["Si", 0.1236, 0.6264, 0.2892], ["Si", 0.3764, 0.8736, 0.2892], ["Si", 0.6236, 0.1264, 0.2892], ["Si", 0.8764, 0.3736, 0.2892], ["Si", 0.6236, 0.6264, 0.2892], ["Si", 0.8764, 0.8736, 0.2892], ["Si", 0.9986, 0.0014, 0.2488], ["Si", 0.2514, 0.2486, 0.2488], ["Si", 0.9986, 0.5014, 0.2488], ["Si", 0.2514, 0.7486, 0.2488], ["Si", 0.4986, 0.0014, 0.2488], ["Si", 0.7514, 0.2486, 0.2488], ["Si", 0.4986, 0.5014, 0.2488], ["Si", 0.7514, 0.7486, 0.2488], ["Ge", 0.1236, 0.3736, 0.2075], ["Si", 0.3764, 0.1264, 0.2075], ["Ge", 0.1236, 0.8736, 0.2075], ["Si", 0.3764, 0.6264, 0.2075], ["Ge", 0.6236, 0.3736, 0.2075], ["Si", 0.8764, 0.1264, 0.2075], ["Ge", 0.6236, 0.8736, 0.2075], ["Si", 0.8764, 0.6264, 0.2075], ["Si", 0.9986, 0.2486, 0.1652], ["Ge", 0.2514, 0.0014, 0.1652], ["Si", 0.9986, 0.7486, 0.1652], ["Ge", 0.2514, 0.5014, 0.1652], ["Si", 0.4986, 0.2486, 0.1652], ["Ge", 0.7514, 0.0014, 0.1652], ["Si", 0.4986, 0.7486, 0.1652], ["Ge", 0.7514, 0.5014, 0.1652], ["Si", 0.1236, 0.1264, 0.1239], ["Si", 0.3764, 0.3736, 0.1239], ["Si", 0.1236, 0.6264, 0.1239], ["Si", 0.3764, 0.8736, 0.1239], ["Si", 0.6236, 0.1264, 0.1239], ["Si", 0.8764, 0.3736, 0.1239], ["Si", 0.6236, 0.6264, 0.1239], ["Si", 0.8764, 0.8736, 0.1239], ["Si", 0.0014, 0.004, 0.0818], ["Si", 0.2477, 0.2508, 0.0841], ["Si", 0.0106, 0.494, 0.0825], ["Si", 0.2508, 0.7451, 0.0841], ["Si", 0.5045, 0.9961, 0.0843], ["Si", 0.756, 0.2445, 0.0834], ["Si", 0.5015, 0.5031, 0.0838], ["Si", 0.7517, 0.7458, 0.0837], ["Ge", 0.1125, 0.3499, 0.0374], ["Si", 0.3825, 0.129, 0.0474], ["Ge", 0.1242, 0.8665, 0.0427], ["Si", 0.3731, 0.6225, 0.0427], ["Ge", 0.6306, 0.3739, 0.045], ["Si", 0.8857, 0.1349, 0.0382], ["Ge", 0.6123, 0.855, 0.0417], ["Si", 0.8914, 0.6316, 0.0452], ["Si", 0.9344, 0.2637, 0.9795], ["Ge", 0.2806, 0.9775, 0.0083], ["Si", 0.9805, 0.7706, 0.9993], ["Ge", 0.2694, 0.4727, 0.0008], ["Si", 0.4845, 0.2695, 0.0069], ["Ge", 0.7608, 0.9759, 0.0075], ["Si", 0.4666, 0.7548, 0.9963], ["Ge", 0.7854, 0.4864, 0.0075], ["O", 0.1168, 0.7327, 0.7787], ["O", 0.0587, 0.7648, 0.7108], ["Si", 0.7906, 0.6514, 0.8576], ["O", 0.8211, 0.2134, 0.6794], ["O", 0.5386, 0.2343, 0.7715], ["Si", 0.6748, 0.6795, 0.6793], ["O", 0.1376, 0.1417, 0.4276], ["O", 0.9106, 0.9065, 0.9107], ["O", 0.2983, 0.032, 0.5216], ["O", 0.8554, 0.4721, 0.5139], ["Si", 0.375, 0.3998, 0.4834], ["Ta", 0.2116, 0.4058, 0.8282], ["Ta", 0.9432, 0.158, 0.7161], ["O", 0.9443, 0.3227, 0.7404], ["O", 0.7192, 0.5472, 0.9624], ["Ta", 0.5908, 0.5455, 0.9268], ["O", 0.4213, 0.4936, 0.903], ["O", 0.8071, 0.7964, 0.4531], ["O", 0.0253, 0.7365, 0.9538], ["Ta", 0.2264, 0.7454, 0.7318], ["O", 0.4676, 0.9298, 0.6259], ["Ta", 0.0785, 0.0925, 0.8113], ["O", 0.8049, 0.2345, 0.9568], ["Si", 0.4936, 0.1162, 0.7476], ["Si", 0.6189, 0.4397, 0.7271], ["Ta", 0.7687, 0.908, 0.8012], ["O", 0.6049, 0.857, 0.7863], ["Ta", 0.6848, 0.252, 0.805], ["O", 0.5223, 0.0759, 0.5535], ["O", 0.279, 0.3305, 0.4533], ["O", 0.711, 0.0781, 0.8032], ["O", 0.2802, 0.4698, 0.5948], ["O", 0.3499, 0.2001, 0.5992], ["Ta", 0.2336, 0.3184, 0.6119], ["O", 0.1345, 0.6144, 0.424], ["O", 0.438, 0.0203, 0.7787], ["O", 0.8275, 0.5572, 0.8235], ["O", 0.6046, 0.3276, 0.6956], ["Si", 0.8989, 0.3633, 0.4833], ["O", 0.9023, 0.8974, 0.53], ["O", 0.1987, 0.4891, 0.8768], ["O", 0.2597, 0.9891, 0.8987], ["O", 0.9815, 0.269, 0.5108], ["Ta", 0.4099, 0.7913, 0.6448], ["O", 0.9177, 0.4085, 0.9884], ["O", 0.5956, 0.3707, 0.9218], ["O", 0.2763, 0.5849, 0.7237], ["O", 0.3646, 0.6899, 0.6019], ["Si", 0.0816, 0.312, 0.5437], ["O", 0.6866, 0.8453, 0.586], ["O", 0.8968, 0.9924, 0.7001], ["O", 0.9554, 0.0956, 0.7698], ["O", 0.9816, 0.4342, 0.4498], ["O", 0.8658, 0.6701, 0.5735], ["Ta", 0.6563, 0.1721, 0.6743], ["Si", 0.8148, 0.9066, 0.6715], ["O", 0.3035, 0.7057, 0.8933], ["Ta", 0.251, 0.8565, 0.8659], ["O", 0.4371, 0.9738, 0.459], ["Ta", 0.9023, 0.4444, 0.7817], ["O", 0.6995, 0.002, 0.9574], ["O", 0.6642, 0.6085, 0.881], ["O", 0.0418, 0.0919, 0.8816], ["Si", 0.2886, 0.5661, 0.9079], ["O", 0.3859, 0.1487, 0.7145], ["O", 0.3143, 0.7698, 0.4447], ["O", 0.5999, 0.314, 0.8471], ["O", 0.0467, 0.2336, 0.9483], ["O", 0.6335, 0.6299, 0.429], ["O", 0.4014, 0.855, 0.8351], ["O", 0.7931, 0.2881, 0.46], ["O", 0.7122, 1.0, 0.6527], ["O", 0.2813, 0.8196, 0.6818], ["O", 0.0802, 0.4591, 0.5403], ["O", 0.7624, 0.7922, 0.8424], ["O", 0.0707, 0.2911, 0.5939], ["O", 0.5305, 0.1486, 0.8969], ["O", 0.773, 0.09, 0.5737], ["O", 0.7093, 0.3978, 0.7644], ["Si", 0.7891, 0.7562, 0.6043], ["O", 0.9139, 0.9851, 0.8335], ["O", 0.8782, 0.8382, 0.6335], ["Ta", 0.6741, 0.1494, 0.9328], ["O", 0.3665, 0.8019, 0.7605], ["O", 0.1377, 0.2419, 0.8323], ["O", 0.3211, 0.5052, 0.5135], ["O", 0.4735, 0.4705, 0.4558], ["O", 0.4407, 0.2909, 0.5092], ["O", 0.396, 0.3726, 0.9868], ["O", 0.5581, 0.189, 0.975], ["Si", 0.4566, 0.8788, 0.7905], ["O", 0.8713, 0.866, 0.9934], ["Ta", 0.3818, 0.1626, 0.5429], ["O", 0.8458, 0.3054, 0.8155], ["Ta", 0.6463, 0.0195, 0.5927], ["O", 0.2017, 0.061, 0.9701], ["O", 0.9528, 0.0089, 0.4523], ["O", 0.3788, 0.8682, 0.9833], ["O", 0.3018, 0.2441, 0.9137], ["O", 0.2446, 0.32, 0.6681], ["O", 0.7236, 0.6556, 0.6343], ["Si", 0.9074, 0.0229, 0.8811], ["O", 0.3627, 0.3209, 0.8411], ["O", 0.5862, 0.17, 0.6253], ["O", 0.789, 0.1048, 0.889], ["O", 0.339, 0.7607, 0.5269], ["O", 0.883, 0.8276, 0.7687], ["O", 0.6261, 0.1246, 0.4336], ["O", 0.6028, 0.0711, 0.7187], ["Ta", 0.9517, 0.8589, 0.4827], ["Ta", 0.461, 0.3018, 0.887], ["Ta", 0.967, 0.5921, 0.5362], ["Ta", 0.1734, 0.1384, 0.9221], ["O", 0.3102, 0.5266, 0.8001], ["O", 0.2415, 0.548, 0.9534], ["O", 0.1835, 0.1333, 0.7649], ["O", 0.1242, 0.6684, 0.5605], ["O", 0.7478, 0.7968, 0.6975], ["O", 0.9898, 0.6813, 0.4911], ["O", 0.5298, 0.7151, 0.6761], ["O", 0.5087, 0.6731, 0.9572], ["O", 0.0937, 0.1593, 0.6914], ["O", 0.1369, 0.8813, 0.4849], ["Ta", 0.3038, 0.8819, 0.489], ["O", 0.6816, 0.5587, 0.707], ["O", 0.2679, 0.3611, 0.7524], ["O", 0.0915, 0.7946, 0.878], ["O", 0.2192, 0.2638, 0.5396], ["O", 0.0597, 0.4516, 0.8037], ["O", 0.1729, 0.9563, 0.8227], ["O", 0.9263, 0.5946, 0.7513], ["Si", 0.344, 0.4902, 0.7543], ["Ta", 0.236, 0.2227, 0.7196], ["Si", 0.9801, 0.7752, 0.9088], ["O", 0.4849, 0.4794, 0.7436], ["Ta", 0.2801, 0.6165, 0.5566], ["Si", 0.9869, 0.7288, 0.7527], ["O", 0.8919, 0.6682, 0.8926]]}, "structure_after_r2scan": {"lattice_angstrom": [[10.99, 0.0, 0.0], [0.0, 10.99, 0.0], [0.0, 0.0, 33.254]], "sites_fractional": [["Si", 0.0243, 0.0433, 0.4115], ["Si", 0.2292, 0.2453, 0.4119], ["Si", 0.0221, 0.5148, 0.4098], ["Si", 0.2298, 0.7129, 0.4063], ["Si", 0.5096, 0.0249, 0.4183], ["Si", 0.7241, 0.2229, 0.4169], ["Si", 0.5251, 0.5278, 0.4127], ["Si", 0.7315, 0.73, 0.414], ["Ge", 0.1212, 0.3742, 0.3683], ["Si", 0.3783, 0.1344, 0.375], ["Ge", 0.1199, 0.8761, 0.3747], ["Si", 0.3811, 0.6212, 0.3688], ["Ge", 0.6241, 0.3717, 0.3753], ["Si", 0.8727, 0.1335, 0.3725], ["Ge", 0.6169, 0.8764, 0.3767], ["Si", 0.875, 0.6271, 0.3734], ["Si", 0.9946, 0.2496, 0.3288], ["Ge", 0.2539, 0.0022, 0.3322], ["Si", 0.9972, 0.7515, 0.331], ["Ge", 0.2536, 0.4984, 0.3282], ["Si", 0.4992, 0.252, 0.331], ["Ge", 0.7494, 0.9984, 0.332], ["Si", 0.5007, 0.7535, 0.3303], ["Ge", 0.7525, 0.4981, 0.3313], ["Si", 0.1236, 0.1264, 0.2892], ["Si", 0.3764, 0.3736, 0.2892], ["Si", 0.1236, 0.6264, 0.2892], ["Si", 0.3764, 0.8736, 0.2892], ["Si", 0.6236, 0.1264, 0.2892], ["Si", 0.8764, 0.3736, 0.2892], ["Si", 0.6236, 0.6264, 0.2892], ["Si", 0.8764, 0.8736, 0.2892], ["Si", 0.9986, 0.0014, 0.2488], ["Si", 0.2514, 0.2486, 0.2488], ["Si", 0.9986, 0.5014, 0.2488], ["Si", 0.2514, 0.7486, 0.2488], ["Si", 0.4986, 0.0014, 0.2488], ["Si", 0.7514, 0.2486, 0.2488], ["Si", 0.4986, 0.5014, 0.2488], ["Si", 0.7514, 0.7486, 0.2488], ["Ge", 0.1236, 0.3736, 0.2075], ["Si", 0.3764, 0.1264, 0.2075], ["Ge", 0.1236, 0.8736, 0.2075], ["Si", 0.3764, 0.6264, 0.2075], ["Ge", 0.6236, 0.3736, 0.2075], ["Si", 0.8764, 0.1264, 0.2075], ["Ge", 0.6236, 0.8736, 0.2075], ["Si", 0.8764, 0.6264, 0.2075], ["Si", 0.9986, 0.2486, 0.1652], ["Ge", 0.2514, 0.0014, 0.1652], ["Si", 0.9986, 0.7486, 0.1652], ["Ge", 0.2514, 0.5014, 0.1652], ["Si", 0.4986, 0.2486, 0.1652], ["Ge", 0.7514, 0.0014, 0.1652], ["Si", 0.4986, 0.7486, 0.1652], ["Ge", 0.7514, 0.5014, 0.1652], ["Si", 0.1236, 0.1264, 0.1239], ["Si", 0.3764, 0.3736, 0.1239], ["Si", 0.1236, 0.6264, 0.1239], ["Si", 0.3764, 0.8736, 0.1239], ["Si", 0.6236, 0.1264, 0.1239], ["Si", 0.8764, 0.3736, 0.1239], ["Si", 0.6236, 0.6264, 0.1239], ["Si", 0.8764, 0.8736, 0.1239], ["Si", 0.0007, 0.0038, 0.0815], ["Si", 0.2464, 0.2522, 0.084], ["Si", 0.0094, 0.4941, 0.082], ["Si", 0.2496, 0.7459, 0.0842], ["Si", 0.5035, 0.996, 0.0842], ["Si", 0.7542, 0.246, 0.0833], ["Si", 0.5009, 0.5036, 0.0838], ["Si", 0.7513, 0.7458, 0.0835], ["Ge", 0.1084, 0.3478, 0.0364], ["Si", 0.3806, 0.1295, 0.0473], ["Ge", 0.1221, 0.8656, 0.0417], ["Si", 0.3708, 0.6222, 0.0426], ["Ge", 0.627, 0.3737, 0.0441], ["Si", 0.8803, 0.1331, 0.038], ["Ge", 0.6096, 0.8533, 0.0413], ["Si", 0.8885, 0.6304, 0.0438], ["Si", 0.9266, 0.2591, 0.9806], ["Ge", 0.2787, 0.9786, 0.0087], ["Si", 0.9762, 0.7715, 0.9983], ["Ge", 0.2652, 0.4734, 0.0024], ["Si", 0.479, 0.2703, 0.0062], ["Ge", 0.7574, 0.974, 0.0081], ["Si", 0.4616, 0.7559, 0.9972], ["Ge", 0.7793, 0.4868, 0.0062], ["O", 0.1047, 0.7386, 0.7762], ["O", 0.0443, 0.7659, 0.7082], ["Si", 0.7792, 0.6524, 0.8566], ["O", 0.8078, 0.2175, 0.6776], ["O", 0.5214, 0.238, 0.7682], ["Si", 0.6562, 0.6825, 0.6762], ["O", 0.1336, 0.1373, 0.4259], ["O", 0.902, 0.9046, 0.9087], ["O", 0.2872, 0.0294, 0.5183], ["O", 0.8436, 0.4701, 0.511], ["Si", 0.3656, 0.3988, 0.4802], ["Ta", 0.201, 0.4086, 0.8304], ["Ta", 0.9278, 0.1588, 0.7155], ["O", 0.9315, 0.323, 0.7391], ["O", 0.7101, 0.5432, 0.9604], ["Ta", 0.5805, 0.5498, 0.9258], ["O", 0.4104, 0.4978, 0.9027], ["O", 0.7997, 0.7943, 0.4517], ["O", 0.0194, 0.7372, 0.952], ["Ta", 0.2141, 0.7531, 0.7287], ["O", 0.4583, 0.9294, 0.6213], ["Ta", 0.0682, 0.0964, 0.8106], ["O", 0.7987, 0.2253, 0.9558], ["Si", 0.4804, 0.1183, 0.7443], ["Si", 0.6037, 0.4431, 0.7242], ["Ta", 0.7585, 0.9087, 0.7994], ["O", 0.5933, 0.8571, 0.7851], ["Ta", 0.6689, 0.2542, 0.8019], ["O", 0.5166, 0.0713, 0.5482], ["O", 0.2678, 0.3296, 0.4511], ["O", 0.6989, 0.0809, 0.7991], ["O", 0.2701, 0.4655, 0.5914], ["O", 0.3454, 0.1957, 0.5942], ["Ta", 0.2226, 0.3111, 0.6053], ["O", 0.1316, 0.6104, 0.4229], ["O", 0.4296, 0.0207, 0.7757], ["O", 0.8156, 0.5586, 0.8219], ["O", 0.5875, 0.3329, 0.6918], ["Si", 0.8883, 0.3618, 0.4802], ["O", 0.8993, 0.8875, 0.5285], ["O", 0.1865, 0.498, 0.8774], ["O", 0.2465, 0.9864, 0.897], ["O", 0.9694, 0.265, 0.5073], ["Ta", 0.3934, 0.7957, 0.6415], ["O", 0.906, 0.4052, 0.9855], ["O", 0.584, 0.3735, 0.9196], ["O", 0.2643, 0.5936, 0.7203], ["O", 0.3447, 0.6904, 0.6006], ["Si", 0.0675, 0.3084, 0.5404], ["O", 0.68, 0.8478, 0.5826], ["O", 0.8757, 0.9941, 0.6993], ["O", 0.9447, 0.0942, 0.7686], ["O", 0.9739, 0.4313, 0.4475], ["O", 0.8559, 0.6676, 0.5723], ["Ta", 0.6441, 0.1786, 0.6704], ["Si", 0.7973, 0.9097, 0.6693], ["O", 0.2935, 0.7098, 0.8942], ["Ta", 0.2395, 0.8544, 0.8647], ["O", 0.4314, 0.9716, 0.4565], ["Ta", 0.8923, 0.4461, 0.7809], ["O", 0.6901, 0.9958, 0.9574], ["O", 0.6525, 0.6117, 0.8793], ["O", 0.03, 0.0921, 0.88], ["Si", 0.2796, 0.5695, 0.9095], ["O", 0.3708, 0.1423, 0.7113], ["O", 0.3133, 0.7639, 0.4428], ["O", 0.5848, 0.312, 0.8445], ["O", 0.0376, 0.2279, 0.9484], ["O", 0.6292, 0.6263, 0.4276], ["O", 0.3879, 0.8556, 0.8326], ["O", 0.7817, 0.2877, 0.4575], ["O", 0.6999, 0.0052, 0.6489], ["O", 0.2671, 0.8298, 0.6793], ["O", 0.0662, 0.4558, 0.5373], ["O", 0.7533, 0.7926, 0.8403], ["O", 0.0558, 0.2862, 0.5902], ["O", 0.5221, 0.1478, 0.8954], ["O", 0.7663, 0.0895, 0.5688], ["O", 0.6942, 0.3994, 0.7611], ["Si", 0.7794, 0.7567, 0.602], ["O", 0.9013, 0.9852, 0.8316], ["O", 0.8646, 0.8391, 0.6324], ["Ta", 0.6673, 0.1422, 0.933], ["O", 0.3556, 0.804, 0.7581], ["O", 0.126, 0.2466, 0.833], ["O", 0.3096, 0.5026, 0.5105], ["O", 0.4654, 0.4684, 0.4531], ["O", 0.4308, 0.2893, 0.5059], ["O", 0.3907, 0.3732, 0.9857], ["O", 0.5489, 0.1913, 0.9726], ["Si", 0.4455, 0.88, 0.7886], ["O", 0.871, 0.8706, 0.9912], ["Ta", 0.3745, 0.1581, 0.5385], ["O", 0.8297, 0.3082, 0.8131], ["Ta", 0.6386, 0.0222, 0.5881], ["O", 0.1994, 0.058, 0.9686], ["O", 0.9491, 0.006, 0.4514], ["O", 0.3756, 0.8697, 0.9829], ["O", 0.2926, 0.2417, 0.9124], ["O", 0.2281, 0.3013, 0.6617], ["O", 0.7084, 0.659, 0.6316], ["Si", 0.897, 0.0217, 0.8796], ["O", 0.3504, 0.3279, 0.8415], ["O", 0.582, 0.1758, 0.62], ["O", 0.7763, 0.1, 0.887], ["O", 0.3332, 0.757, 0.5249], ["O", 0.8692, 0.8271, 0.7661], ["O", 0.6218, 0.1205, 0.4311], ["O", 0.5905, 0.0779, 0.7148], ["Ta", 0.9455, 0.8542, 0.4803], ["Ta", 0.4533, 0.3001, 0.8876], ["Ta", 0.9543, 0.5899, 0.5332], ["Ta", 0.1634, 0.1367, 0.9221], ["O", 0.2914, 0.5194, 0.796], ["O", 0.233, 0.5491, 0.9545], ["O", 0.1706, 0.1439, 0.764], ["O", 0.114, 0.6652, 0.5567], ["O", 0.7253, 0.8019, 0.6946], ["O", 0.9803, 0.6742, 0.4876], ["O", 0.5113, 0.7149, 0.6724], ["O", 0.5029, 0.6772, 0.9568], ["O", 0.0763, 0.1501, 0.6906], ["O", 0.132, 0.8718, 0.4816], ["Ta", 0.2988, 0.8764, 0.486], ["O", 0.667, 0.5619, 0.7039], ["O", 0.2569, 0.367, 0.7408], ["O", 0.0795, 0.7917, 0.8748], ["O", 0.2078, 0.2625, 0.5382], ["O", 0.0472, 0.4502, 0.8026], ["O", 0.161, 0.9607, 0.8208], ["O", 0.9161, 0.5949, 0.7491], ["Si", 0.3284, 0.4929, 0.75], ["Ta", 0.2222, 0.2204, 0.715], ["Si", 0.9713, 0.7735, 0.9073], ["O", 0.4711, 0.4865, 0.7409], ["Ta", 0.2698, 0.614, 0.5536], ["Si", 0.9752, 0.7297, 0.7503], ["O", 0.8819, 0.6673, 0.8911]]}, "definitions": "The barrier for holes is the channel's valence edge less the insulator's, and that for electrons is the insulator's conduction edge less the channel's. By our own rule, the glass's valence edge passes over one filled level for every 20 anions, which in oxides usually puts it 0.2 to 0.7 eV under the highest, and with nitrogen can put it further. Its conduction edge passes over up to as many empty levels that are spread over fewer than ten atoms.", "run_times": ["r²SCAN and HSE06 on the channel's crystal in our DFT code (8 atoms): 120 s on 16 vCPUs (Intel Xeon).", "melt, quench and vibrations of the glass with PET-MAD, 6 runs (99 atoms): 1,942 to 2,043 s each on 4 vCPUs (AMD EPYC).", "r²SCAN relaxation of the glass in our DFT code, 6 runs (99 atoms): 217 to 488 s each on 16 vCPUs (AMD EPYC, Intel Xeon).", "levels of the glass in our DFT code, once with HSE06 and twice with dielectric-dependent PBE0, 6 runs (99 atoms): 219 to 528 s each on 16 vCPUs (AMD EPYC, Intel Xeon).", "melt and quench of the insulator on the channel with PET-MAD, 10 runs (226 atoms): 514 to 2,486 s each on 16 vCPUs (AMD EPYC, Intel Xeon).", "r²SCAN relaxation of the stack in our DFT code, 10 runs (226 atoms): 170 to 491 s each on 16 vCPUs (AMD EPYC, Intel Xeon)."]}